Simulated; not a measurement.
{"formula": "NbNiRh", "space_group": "Amm2", "property": "electric field gradients and quadrupole couplings", "method": {"name": "r²SCAN", "program": "our DFT code", "known_error": "In our tests on 74 crystals, 83 quadrupole couplings of various elements lay typically 10% from the measured ones, and within 25% four times in five, though small ones can be far off."}, "notes": ["The gradients are for atoms at rest. Vzz is the tensor's principal value of largest size. A coupling is the size of eQVzz/h, for the isotope's tabulated quadrupole moment Q (Stone, IAEA, INDC(NDS)-0833, 2021). A site's number counts its element's sites in the structure's order."], "caution": "Some of these results are doubtful; see the notes after them.", "values": {"sites": {"Nb1": {"Vzz_1e21_V_per_m2": -1.03, "asymmetry": 0.98, "isotope": "93Nb", "quadrupole_coupling_size_MHz": 7.97, "highest_NQR_line_MHz": 1.22}, "Nb2": {"Vzz_1e21_V_per_m2": 2.61, "asymmetry": 0.62, "Vzz_axis": "along a", "isotope": "93Nb", "quadrupole_coupling_size_MHz": 20.2, "highest_NQR_line_MHz": 3.25}, "Ni1": {"Vzz_1e21_V_per_m2": -1.15, "asymmetry": 0.4, "isotope": "61Ni", "quadrupole_coupling_size_MHz": 4.51, "highest_NQR_line_MHz": 2.31}, "Ni2": {"Vzz_1e21_V_per_m2": 3.18, "asymmetry": 0.41, "isotope": "61Ni", "quadrupole_coupling_size_MHz": 12.5, "highest_NQR_line_MHz": 6.4}, "Rh1": {"Vzz_1e21_V_per_m2": -7.09, "asymmetry": 1.0}, "Rh2": {"Vzz_1e21_V_per_m2": -1.73, "asymmetry": 0.13}}}, "structure": {"cell": {"a": 3.895, "b": 3.585, "c": 12.06}, "sites": [["Nb", "2a", 0, 0, 0], ["Nb", "2b", 0.5, 0, 0.1972], ["Ni", "2a", 0, 0, 0.3458], ["Ni", "2b", 0.5, 0, 0.5256], ["Rh", "2a", 0, 0, 0.6768], ["Rh", "2b", 0.5, 0, 0.8569]], "relaxed_in": "r²SCAN", "starting_structure": "a calculated one from the Alexandria database"}, "ground_state": {"method": "r²SCAN", "program": "our DFT code", "energy_above_hull_meV_per_atom": 41, "magnetic_order": "none"}, "notes_on_the_results": {"notes": ["By Löwdin's projections, Nb1's d orbitals hold 4.30 electrons, and dxy + dx²−y² − (dxz + dyz)/2 − dz² is −0.06, with z along the axis of Vzz; Nb2's d orbitals hold 4.26 electrons, and dxy + dx²−y² − (dxz + dyz)/2 − dz² is +0.02, with z along the axis of Vzz. These counts move charge from anions to cations, so they compare only between sites with like neighbours, and to about 0.03 electron. A positive imbalance makes Vzz more positive, but uneven p orbitals, which aren't counted, often outweigh it.", "The gradient at Ni1 and Ni2 is less sure than the known error says. In our repeats of gradients over 0.3 × 10²¹ V/m² that passed our other checks, our DFT code's and VASP's sizes differed by over a quarter at 17 of 48 sites of Ni and 12 of 44 of Ir, against 4% of all others.", "At Ni1, Ni2, Rh1 and Rh2, a coarser mesh of k-points may change the gradient by up to a quarter, or by 0.04 × 10²¹ V/m² where it is small.", "Where the asymmetry is near 1, Vzz's sign and axis say little."]}, "run_times": {"this_property": ["Our DFT code, r²SCAN single point with electric field gradients (6 atoms, 4,800 k-points): 45 s on 16 vCPUs (AMD EPYC).", "Our DFT code, r²SCAN single point with electric field gradients (6 atoms, 2,160 k-points): 78 s on 4 vCPUs (AMD EPYC).", "Our DFT code, r²SCAN single point (6 atoms, 1,080 k-points): 48 s on 4 vCPUs (AMD EPYC).", "Together these used 20 vCPU-minutes."]}}